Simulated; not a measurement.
{"formula": "CuNbN2", "space_group": "R-3m", "property": "Seebeck coefficient against doping and temperature", "of": {"carriers": "holes"}, "method": {"name": "Boltzmann equation at a constant relaxation time, on HSE06's bands with spin–orbit coupling, as our own script fitted them to its levels and r²SCAN's", "program": "The DFT code and BoltzTraP2 26.3.1", "known_error": "In our tests on 16 doped crystals with gaps under 1 eV in r²SCAN, it missed 66 measured coefficients by 20 μV/K in the median, and nine in ten by under 70."}, "notes": ["BoltzTraP2 interpolated the bands from 264 k-points that symmetry leaves distinct, and misses further points near the edges by about 1 meV.", "Each mass is that of one parabolic band with as many holes and the same conductivity or Seebeck coefficient.", "The values without an axis are for grains of all orientations side by side.", "While one sign of carrier conducts, the coefficient depends on how the relaxation time changes with energy, and not on its length. The second set of values has scattering in proportion to the density of states, which in doped crystals missed measurements by more, nearly always falling short, and sometimes had the wrong sign.", "Doping only moves the Fermi level in the static crystal's bands, which is crude at 10²¹ per cm³. Phonon drag and polarons are left out, and whether the crystal can be so doped or so heated isn't calculated."], "caution": "Some of these results are doubtful; see the notes after them.", "structure": {"cell": {"a": 3.145, "c": 17.35}, "sites": [["Cu", "3a", 0, 0, 0], ["Nb", "3b", 0, 0, 0.5], ["N", "6c", 0, 0, 0.1058]], "relaxed_in": "r²SCAN", "starting_structure": "a calculated one from the Materials Cloud three-dimensional crystals database, as copied in the data set Massive Atomic Diversity"}, "values": {"net_doping_per_cm3": [1e+18, 1e+19, 1e+20, 1e+21], "seebeck_coefficient_microvolt_per_K": {"300 K": [360, 182, 78, 87], "600 K": [509, 320, 186, 142], "900 K": [643, 460, 292, 182]}, "seebeck_coefficient_with_scattering_by_density_of_states_microvolt_per_K": {"300 K": [291, 114, 36, -59], "600 K": [398, 208, 67, -40], "900 K": [488, 296, 124, -1]}, "seebeck_coefficient_by_axis_microvolt_per_K": {"a": {"300 K": [359, 181, 77, 79], "600 K": [503, 314, 176, 132], "900 K": [631, 447, 280, 175]}, "c": {"300 K": [367, 188, 83, 108], "600 K": [535, 347, 221, 164], "900 K": [683, 502, 331, 199]}}, "conductivity_over_relaxation_time_1e18_per_ohm_m_s": {"300 K": [0.087, 0.84, 7.5, 49], "600 K": [0.075, 0.74, 6.6, 44], "900 K": [0.057, 0.56, 5.2, 39]}, "conductivity_over_relaxation_time_by_axis_1e18_per_ohm_m_s": {"a": {"300 K": [0.11, 1.0, 9.0, 52], "600 K": [0.091, 0.89, 7.7, 47], "900 K": [0.066, 0.64, 5.8, 41]}, "c": {"300 K": [0.046, 0.46, 4.3, 44], "600 K": [0.044, 0.44, 4.2, 39], "900 K": [0.04, 0.39, 3.8, 34]}}, "undoped_seebeck_coefficient_microvolt_per_K": {"600 K": 63, "900 K": -7}, "undoped_seebeck_coefficient_with_scattering_by_density_of_states_microvolt_per_K": {"600 K": 690, "900 K": 383}, "undoped_seebeck_coefficient_by_axis_microvolt_per_K": {"a": {"600 K": 131, "900 K": 16}, "c": {"600 K": -160, "900 K": -73}}, "undoped_conductivity_over_relaxation_time_1e18_per_ohm_m_s": {"600 K": 0.00011, "900 K": 0.009}, "undoped_conductivity_over_relaxation_time_by_axis_1e18_per_ohm_m_s": {"a": {"600 K": 0.00013, "900 K": 0.01}, "c": {"600 K": 7.7e-05, "900 K": 0.0069}}, "undoped_carriers_of_each_sign_per_cm3": {"600 K": 800000000000000.0, "900 K": 8e+16}, "fermi_level_below_the_valence_band_top_eV": {"300 K": [-0.04, 0.03, 0.17, 0.36], "600 K": [-0.15, -0.03, 0.13, 0.32], "900 K": [-0.32, -0.14, 0.05, 0.27]}, "conductivity_mass_in_electron_masses": {"300 K": [0.32, 0.34, 0.38, 0.57], "600 K": [0.37, 0.38, 0.43, 0.64], "900 K": [0.5, 0.5, 0.55, 0.73]}, "seebeck_mass_in_electron_masses": {"300 K": [0.35, 0.38, 0.58, 3.1], "600 K": [0.56, 0.6, 0.91, 2.8], "900 K": [1.2, 1.2, 1.5, 2.7]}, "highest_power_factor_over_relaxation_time_1e10_W_per_m_K2_s": {"300 K": 38, "600 K": 89, "900 K": 130}, "doping_at_that_power_factor_per_cm3": {"300 K": 1e+21, "600 K": 1e+21, "900 K": 1e+21}, "seebeck_coefficient_at_that_power_factor_microvolt_per_K": {"300 K": 87, "600 K": 142, "900 K": 182}, "with_a_coefficient_of_at_least_100_microvolt_per_K": {"highest_power_factor_over_relaxation_time_1e10_W_per_m_K2_s": {"300 K": 4.1}, "doping_at_that_power_factor_per_cm3": {"300 K": 5e+19}, "seebeck_coefficient_at_that_power_factor_microvolt_per_K": {"300 K": 101}}, "gap_of_these_bands_eV": 1.12}, "ground_state": {"method": "r²SCAN", "program": "dft", "energy_above_hull_meV_per_atom": 137, "magnetic_order": "none"}, "notes_on_the_results": {"notes": ["The bands are r²SCAN's, corrected by a fit to HSE06's own levels at 73 k-points. Near the edges the fit misses a point that is left out of it by about 4 meV, on average.", "The bands have a gap of 1.12 eV, against a gap of 0.42 eV in r²SCAN with spin–orbit coupling.", "Within 0.3 eV of their top, the valence bands have maxima at the zone-boundary point k = (0, 0, 1.5) (one valley) and at the zone-boundary point k = (0, 0, 1.5) (one valley, 0.09 eV lower). Here k is in the reciprocal axes of the conventional cell. Valleys with a barrier of under 15 meV between them count as one.", "The undoped crystal's own electrons and holes change the coefficient by 10 μV/K or more up to 10¹⁸ per cm³ at 900 K, and the second set's often at heavier doping and lower temperature too. Those values hang on the gap, and on giving electrons and holes the same relaxation time.", "The undoped values hang on the gap, and the coefficient above all on the assumption that electrons and holes have the same relaxation time. At 900 K the two sets disagree even in its sign, so the bands alone don't settle it. At 600 and 900 K they hold only for a perfect crystal, since a real one's defects can outnumber so few carriers. At 600 K the coefficient can be tens of μV/K off, since the sums count no state over 18 kT from the Fermi level. At 300 K the gap is too wide for the sums to give them.", "The highest power factor is sought among the dopings of 10¹⁷ to 10²¹ per cm³ that give the coefficient the carriers' own sign, and leave the Fermi level within 0.5 eV of the gap. At 300, 600 and 900 K it is still rising at one of those limits. At 300 K its coefficient is under 100 μV/K in size, so the carriers' own conduction of heat would leave a poor thermoelectric.", "The remaining notes are on the crystal's structure and ground state.", "In r²SCAN, a gap as narrow as this crystal's is often half the real one, or less."]}, "run_times": {"this_property": ["r²SCAN+SOC single point with band energies, 6 runs (4 atoms, 400 k-points): from 8 s (bands at 28 k-points) to 36 s (bands at 98 k-points) on 4 vCPUs, summing to 84 s.", "Gaussian-process model of a hybrid's correction to the bands, 3 runs: 1 s each on 4 vCPUs (Intel Xeon), summing to 3 s.", "HSE06+SOC single point with band energies, 2 runs (4 atoms, 196 k-points, light settings): 32 s (bands at 25 k-points) and 35 s (bands at 20 k-points) on 16 vCPUs (AMD EPYC).", "BoltzTraP2, band interpolation and Boltzmann transport (4 atoms, 4 bands, 264 irreducible k-points): 9 s on 4 vCPUs (Intel Xeon).", "BoltzTraP2, band interpolation and search for valleys (4 atoms, 4 bands, 264 irreducible k-points): 6 s on 4 vCPUs (Intel Xeon).", "Together these used 25 vCPU-minutes."]}}